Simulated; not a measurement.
{"formula": "KBa2Nb3O10", "space_group": "P4/mmm", "property": "spin–orbit splittings at the band edges", "method": {"name": "r²SCAN with spin–orbit coupling", "program": "dft", "known_error": "In our tests on 11 semiconductors with no atom heavier than tellurium, r²SCAN's split-off energies were typically 5% under the measured ones (in Carrier and Wei, arXiv:cond-mat/0403409), while its gaps are usually too narrow, and its spin splittings have had only one test against measurement (Sakano et al., arXiv:1205.3005)."}, "notes": ["The bands, and so the gap, were made self-consistent with spin–orbit coupling, with no atom moved.", "The crystal has an inversion, which with time reversal keeps every level twofold, so no band's spins are split.", "The remaining notes are on the crystal's structure and ground state.", "The gap in r²SCAN is typically 20 to 30% too narrow, by our tests."], "values": {"r²SCAN_gap_without_the_coupling_eV": 1.95, "r²SCAN_gap_with_the_coupling_eV": 1.95, "valence_top_at": "M", "conduction_bottom_at": "Z", "valence_spin_splitting_meV": 0, "valence_spin_splitting_coefficient_α_eV_Å": 0, "conduction_spin_splitting_meV": 0, "conduction_spin_splitting_coefficient_α_eV_Å": 0}, "structure": {"cell": {"a": 3.958, "c": 15.594}, "sites": [["K", "1a", 0, 0, 0], ["Ba", "2g", 0, 0, 0.354], ["Nb", "1d", 0.5, 0.5, 0.5], ["Nb", "2h", 0.5, 0.5, 0.2037], ["O", "2e", 0, 0.5, 0.5], ["O", "2h", 0.5, 0.5, 0.0913], ["O", "2h", 0.5, 0.5, 0.3738], ["O", "4i", 0, 0.5, 0.2297]], "relaxed_in": "r²SCAN", "starting_structure": "a calculated one, made by putting other elements into a structure from the Materials Project or the Crystallography Open Database and relaxing it with the learned potential PET-OMat"}, "ground_state": {"method": "r²SCAN", "program": "dft", "energy_above_hull_meV_per_atom": 26, "magnetic_order": "none"}, "notes_on_the_results": {"notes": ["Without the coupling, neither edge is a threefold level that lies clear of the other bands, so no split-off energy is given."]}, "run_times": {"this_property": ["r²SCAN+SOC single point with band energies (16 atoms, 32 k-points, with a search for the band edges over many further k-points): 9 s on 16 vCPUs (Intel Xeon)."]}}